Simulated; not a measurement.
{"formula": "Cu4O(AsO4)2", "space_group": "Pnma", "property": "relaxed structure and formation energy", "method": {"name": "r²SCAN", "program": "dft", "known_error": "On oxides and halides in our tests, it missed measured formation enthalpies by 0.07 eV per atom and volumes by 1% on average. Its competing phases and elements may have used any of our builds. Put on one zero, their energies agreed within 0.13 meV per atom in nine of ten, but about one magnetic run in fifty ended in another state."}, "notes": ["The hull is built from a list of measured and predicted phases of these elements, in the same method. Most of those were relaxed by a learned potential and then loosely by DFT, which in a few left the potential's cell as it was.", "In our tests the cohesive energies of 22 transition metals missed by 0.4 eV per atom on average, and a compound carries its elements' errors in proportion.", "A label such as Cu1 counts that element's sites, in the structure's order.", "The formation energy is relative to fcc Cu, black As (not its usual form) and O₂ molecules.", "r²SCAN can choose the wrong magnetic order, or give one to a crystal that really has none."], "caution": "Some of these results are doubtful; see the notes after them.", "structure": {"cell": {"a": 8.241, "b": 6.384, "c": 13.897}, "sites": [["Cu", "4c", 0.0797, 0.25, 0.0875], ["Cu", "4c", 0.3653, 0.25, 0.9484], ["Cu", "8d", 0.1456, 0.0062, 0.6555], ["As", "4c", 0.1586, 0.25, 0.4113], ["As", "4c", 0.5016, 0.25, 0.6564], ["O", "4c", 0.0988, 0.25, 0.5293], ["O", "4c", 0.1134, 0.25, 0.7398], ["O", "4c", 0.1315, 0.25, 0.9375], ["O", "4c", 0.3118, 0.25, 0.0887], ["O", "4c", 0.3564, 0.25, 0.3941], ["O", "8d", 0.0865, 0.0255, 0.3597], ["O", "8d", 0.1179, 0.5355, 0.1491]], "relaxed_in": "r²SCAN", "before_relaxation": {"source": "a measured one from the Crystallography Open Database", "space_group": "Pnma", "cell": {"a": 8.253, "b": 6.412, "c": 13.789}, "sites": [["Cu", "4c", 0.0809, 0.25, 0.0889], ["Cu", "4c", 0.362, 0.25, 0.9477], ["Cu", "8d", 0.1428, 0.0067, 0.6551], ["As", "4c", 0.1606, 0.25, 0.4141], ["As", "4c", 0.4988, 0.25, 0.656], ["O", "4c", 0.0962, 0.25, 0.532], ["O", "4c", 0.1089, 0.25, 0.7403], ["O", "4c", 0.1301, 0.25, 0.9363], ["O", "4c", 0.3119, 0.25, 0.09], ["O", "4c", 0.3578, 0.25, 0.408], ["O", "8d", 0.0911, 0.0274, 0.3604], ["O", "8d", 0.1194, 0.5361, 0.1501]]}}, "values": {"formation_energy_eV_per_atom": -1.023, "energy_above_hull_meV_per_atom": 13, "cohesive_energy_eV_per_atom": 4.15, "band_gap_eV": 1.09, "gap_is_direct": false, "least_direct_gap_eV": 1.12, "density_g_per_cm3": 4.98, "volume_Å3_per_atom": 12.19, "magnetic_order": "antiferromagnetic", "kind_of_order_is_decided_in_this_method": false, "net_moment_μB_per_formula_unit": 0.0, "dimensions_of_bonding": 3, "is_polar": false, "nearest_neighbours_Å": {"As–O": 1.65, "Cu–O": 1.86}, "neighbours": {"Cu1": "5 O at 1.86 to 2.13 Å", "Cu2": "5 O at 1.93 to 2.18 Å [distorted CuO₅ trigonal bipyramid]", "Cu3": "5 O (4 at 1.91 to 1.97 and 1 at 2.38 Å) [distorted CuO₅ square pyramid]", "As1 and As2": "4 O at 1.65 to 1.71 Å [AsO₄ tetrahedron, angles 106 to 115°]", "O1": "1 As at 1.71 Å and 3 Cu (1 at 1.95 and 2 at 2.38 Å)", "O2, O3 and O7": "1 As at 1.69 to 1.71 Å and 2 Cu at 1.93 to 2.13 Å", "O4": "4 Cu (3 at 1.91 and 1 at 2.00 Å)", "O5": "1 As at 1.65 Å and 1 Cu at 1.86 Å (As–O–Cu 164°)", "O6": "1 As at 1.71 Å and 2 Cu at 1.93 and 2.18 Å"}, "shortest_distances_of_other_pairs_Å": {"Cu–Cu": 2.95}, "lowest_mixture_of_other_formulas": [{"formula": "Cu3(AsO4)2", "space_group": "P-1", "share_of_atoms": 0.867, "formation_energy_eV_per_atom": -1.077, "structure_is_from": "the Materials Project"}, {"formula": "CuO", "space_group": "C2/c", "share_of_atoms": 0.133, "formation_energy_eV_per_atom": -0.771, "structure_is_from": "the Materials Project"}], "energy_above_that_mixture_meV_per_atom": 13}, "measured": ["Measured at an unlisted temperature: a = 8.253 Å, b = 6.412 Å and c = 13.789 Å (Adams et al., Inorganic Chemistry 34, 5397, 1995; COD 9017477). The relaxed volume is 0.2% larger. In the measured cell, the relaxed fractional coordinates put every atom within 0.20 Å of its measured place.", "Measured: volume 12.16 Å³/atom (diffraction)."], "notes_on_the_results": {"notes": ["DFT reaches this structure both by itself and after a learned potential has taken the relaxation's first steps. No distortion of lower symmetry was looked for, except any that an order of spins or orbitals brings, so the crystal may be unstable against one.", "Through its 5 O, Cu1 shares edges with 3 Cu, and corners with 4 As. Through their 5 O, Cu2 and Cu3 each share edges with 3 Cu, and corners with 2 Cu (Cu–O–Cu 116 to 118°) and 4 As. Through its 4 O, each As shares corners with 8 Cu.", "Another structure of this formula, a measured one (COD 2002789) in space group P-1, lies 1 meV per atom above the crystal, which counts as a tie, and has nearly the same volume.", "The relaxed crystal is itself among the listed phases, one from the Materials Project, and the Materials Project or the COD lists a sample in its space group.", "The magnetic order is undecided, since the lowest states are too close to rank with confidence.", "In its magnetic order, a distortion shifts atoms by up to 0.08 Å, which is averaged out in the structure that is given. Before that averaging, half of Cu2 has 5 O at 1.93 to 2.23 Å and half has 5 O at 1.93 to 2.19 Å; Cu1 has 5 O at 1.86 to 2.13 Å.", "The band gap is indirect, from the zone-boundary point k = (0.5, 0.5, 0.5) to the zone-boundary point k = (0.5, 0, 0). The least direct gap lies at the zone-boundary point k = (0.5, 0, 0). Here k is in the reciprocal axes of the conventional cell.", "Without a U, the gap in r²SCAN of a compound with moments on an open d shell can be several times too narrow."]}, "run_times": {"relaxation_and_ground_state": ["The learned potential PET-MAD, first guess at the structure, which DFT may not use (60 atoms): 24 s on 4 vCPUs (Intel Xeon).", "r²SCAN single point, 96 runs: from 14 s (60 atoms, 36 k-points, light settings) to 2.7 min (60 atoms, 60 k-points, spin-polarised) on 16 vCPUs (AMD EPYC), summing to 83 min.", "r²SCAN relaxation, 7 runs (60 atoms, spin-polarised): from 44 s (18 k-points, 6 steps) to 2.2 min (18 k-points, 7 steps) on 16 vCPUs (AMD EPYC), summing to 10 min.", "r²SCAN single point with band energies, 2 runs (60 atoms, 60 k-points, spin-polarised): 3.3 min (bands at 29 k-points) and 5.4 min (bands at 62 k-points) on 16 vCPUs (AMD EPYC).", "Together these used 27 vCPU-hours."]}}